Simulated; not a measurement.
{"formula": "SrNi3Zn2", "space_group": "P6/mmm", "property": "relaxed structure and formation energy", "method": {"name": "r²SCAN", "program": "dft", "known_error": "On alloys and other crystals with few anions or none in our tests, it missed measured formation enthalpies by 0.05 eV per atom and volumes by 1.5% on average. Its competing phases and elements may have used one too. Put on one zero, their energies agreed within 0.13 meV per atom in nine of ten, but about one magnetic run in fifty ended in another state."}, "notes": ["A learned potential took the relaxation's first steps, and DFT finished it. No distortion of lower symmetry was looked for, except any that an order of spins or orbitals brings, so the crystal may be unstable against one.", "The hull is built from a list of measured and predicted phases of these elements, in the same method. Most of those were relaxed by a learned potential and then loosely by DFT, which in a few left the potential's cell as it was.", "In our tests the cohesive energies of 22 transition metals missed by 0.4 eV per atom on average, and a compound carries its elements' errors in proportion.", "The states at the Fermi level are averaged over about 0.1 eV.", "The formation energy is relative to fcc Sr (ferromagnetic in r²SCAN, unlike the real metal; the moments lower that metal by about 8 meV per Sr atom), ferromagnetic fcc Ni and hcp Zn.", "Our list of phases has no other structure of this formula, so none was compared."], "values": {"formation_energy_eV_per_atom": -0.19, "energy_above_hull_meV_per_atom": 8, "cohesive_energy_eV_per_atom": 3.31, "band_gap_eV": 0.0, "states_at_fermi_level_per_eV_per_atom": 0.48, "unenhanced_sommerfeld_coefficient_mJ_per_K2_per_mol_of_atoms": 1.12, "density_g_per_cm3": 7.12, "volume_Å3_per_atom": 15.33, "magnetic_order": "none", "dimensions_of_bonding": 3, "is_polar": false, "nearest_neighbours_Å": {"Ni–Zn": 2.45, "Sr–Zn": 3.04}, "neighbours": {"Sr": "6 Zn at 3.04 Å, 12 Ni at 3.26 Å and 2 Sr at 3.83 Å", "Ni": "4 Zn at 2.45 Å, 4 Ni at 2.63 Å and 4 Sr at 3.26 Å [icosahedron]", "Zn": "6 Ni at 2.45 Å, 3 Sr at 3.04 Å and 3 Zn at 3.04 Å"}, "lowest_mixture_of_other_formulas": [{"formula": "SrNi2Zn", "space_group": "R-3m", "share_of_atoms": 0.667, "formation_energy_eV_per_atom": -0.17, "structure_is_from": "OQMD"}, {"formula": "NiZn", "space_group": "P4/mmm", "share_of_atoms": 0.333, "formation_energy_eV_per_atom": -0.254, "structure_is_from": "the Materials Project"}], "energy_above_that_mixture_meV_per_atom": 8}, "structure": {"cell": {"a": 5.265, "c": 3.832}, "sites": [["Sr", "1a", 0, 0, 0], ["Ni", "3g", 0.5, 0, 0.5], ["Zn", "2c", "1/3", "2/3", 0]], "relaxed_in": "r²SCAN", "before_relaxation": {"source": "a calculated one from the Open Quantum Materials Database", "space_group": "P6/mmm", "cell": {"a": 5.313, "c": 3.88}, "sites": [["Sr", "1a", 0, 0, 0], ["Ni", "3g", 0.5, 0, 0.5], ["Zn", "2c", "1/3", "2/3", 0]]}}, "notes_on_the_results": {"notes": ["The relaxed crystal is itself among the listed phases, one from OQMD.", "No lower state came from starting with parallel spins."]}, "run_times": {"relaxation_and_ground_state": ["The learned potential PET-OMat, first guess at the structure, which DFT may not use (6 atoms): 10 s on 4 vCPUs (Intel Xeon).", "r²SCAN single point, 5 runs (6 atoms): from 8 s (441 k-points, light settings) to 12 s (441 k-points, spin-polarised, light settings) on 4 vCPUs (AMD EPYC), summing to 51 s.", "r²SCAN relaxation (6 atoms, 490 k-points, 6 steps): 15 s on 4 vCPUs (AMD EPYC).", "r²SCAN relaxation (6 atoms, 1,300 k-points, 4 steps): 8 s on 16 vCPUs (AMD EPYC).", "r²SCAN single point with band energies (6 atoms, 640 k-points, bands at 213 k-points): 18 s on 4 vCPUs (AMD EPYC).", "Together these used 8.4 vCPU-minutes."]}}